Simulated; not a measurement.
{"formula": "MgO", "space_group": "P6_3/mmc", "property": "Seebeck coefficient against doping and temperature", "of": {"carriers": "holes"}, "method": {"name": "Boltzmann equation at a constant relaxation time, on r²SCAN's bands with spin–orbit coupling", "program": "The DFT code and BoltzTraP2 26.3.1", "known_error": "In our only tests with gaps over 1 eV in r²SCAN, on three oxides and TiCoSb, whose gaps reach 2.2 eV, it fell short of all 14 measured coefficients, typically by a third. Our checks add no k-points between the lines that a note describes, so a value can occasionally be off by several times what they show, above all where many bands cross near an edge, as in a supercell."}, "notes": ["Each mass is that of one parabolic band with as many holes and the same conductivity or Seebeck coefficient.", "The values without an axis are for grains of all orientations side by side.", "While one sign of carrier conducts, the coefficient depends on how the relaxation time changes with energy, and not on its length. The second set of values has scattering in proportion to the density of states, which in doped crystals missed measurements by more, nearly always falling short, and sometimes had the wrong sign.", "The highest power factor is sought among the dopings of 10¹⁷ to 10²¹ per cm³ that give the coefficient the carriers' own sign, and leave the Fermi level within 0.5 eV of the gap.", "Doping only moves the Fermi level in the static crystal's bands, which is crude at 10²¹ per cm³. Phonon drag and polarons are left out, and whether the crystal can be so doped or so heated isn't calculated.", "The remaining notes are on the crystal's structure and ground state.", "The gap in r²SCAN is typically 20 to 30% too narrow, by our tests."], "values": {"net_doping_per_cm3": [1e+18, 1e+19, 1e+20, 1e+21], "seebeck_coefficient_microvolt_per_K": {"300 K": [670, 472, 278, 119], "600 K": [777, 579, 382, 198], "900 K": [838, 640, 443, 251]}, "seebeck_coefficient_with_scattering_by_density_of_states_microvolt_per_K": {"300 K": [618, 420, 225, 71], "600 K": [716, 518, 321, 141], "900 K": [776, 577, 380, 191]}, "seebeck_coefficient_by_axis_microvolt_per_K": {"a": {"300 K": [725, 526, 329, 147], "600 K": [814, 616, 418, 226], "900 K": [866, 668, 470, 275]}, "c": {"300 K": [null, null, null, null], "600 K": [null, null, null, null], "900 K": [null, null, null, null]}}, "conductivity_over_relaxation_time_1e18_per_ohm_m_s": {"300 K": [null, null, null, null], "600 K": [null, null, null, null], "900 K": [null, null, null, null]}, "conductivity_over_relaxation_time_by_axis_1e18_per_ohm_m_s": {"a": {"300 K": [0.0062, 0.062, 0.63, 6.8], "600 K": [0.0067, 0.067, 0.68, 6.9], "900 K": [0.0067, 0.067, 0.67, 6.7]}, "c": {"300 K": [null, null, null, null], "600 K": [null, null, null, null], "900 K": [null, null, null, null]}}, "fermi_level_below_the_valence_band_top_eV": {"300 K": [-0.15, -0.09, -0.02, 0.06], "600 K": [-0.35, -0.23, -0.11, 0.03], "900 K": [-0.58, -0.4, -0.22, -0.03]}, "conductivity_mass_in_electron_masses": {"300 K": [null, null, null, null], "600 K": [null, null, null, null], "900 K": [null, null, null, null]}, "seebeck_mass_in_electron_masses": {"300 K": [3.9, 3.9, 4.0, 4.5], "600 K": [4.5, 4.5, 4.5, 4.7], "900 K": [4.8, 4.8, 4.8, 4.9]}, "highest_power_factor_over_relaxation_time_1e10_W_per_m_K2_s": {"300 K": null, "600 K": null, "900 K": null}, "doping_at_that_power_factor_per_cm3": {"300 K": null, "600 K": null, "900 K": null}, "seebeck_coefficient_at_that_power_factor_microvolt_per_K": {"300 K": null, "600 K": null, "900 K": null}, "gap_of_these_bands_eV": 5.16}, "structure": {"cell": {"a": 2.965, "c": 29.46}, "sites": [["Mg", "2a", 0, 0, 0], ["Mg", "2b", 0, 0, 0.25], ["Mg", "4f", "1/3", "2/3", 0.0825], ["Mg", "4f", "1/3", "2/3", 0.6649], ["O", "4e", 0, 0, 0.1237], ["O", "4f", "1/3", "2/3", 0.2061], ["O", "4f", "1/3", "2/3", 0.5412]], "relaxed_in": "r²SCAN", "starting_structure": "a calculated one from the Alexandria database"}, "ground_state": {"method": "r²SCAN", "program": "dft", "energy_above_hull_meV_per_atom": 44, "magnetic_order": "none"}, "notes_on_the_results": {"notes": ["The bands have a gap of 5.16 eV, against a gap of 5.17 eV without spin–orbit coupling.", "The sums count the calculated bands' states within 1.2 eV of the band edges, with BoltzTraP2's limit on the Fermi function's argument (fd._FD_XMAX) set to 60. For the second set, our script finds the mean squared velocity at each energy in bins of 0.005 meV, on up to eight randomly shifted k-meshes.", "BoltzTraP2 interpolated the bands from 243 k-points that symmetry leaves distinct, and misses further points near the edges by about 3 meV. The crystal's lattice planes lie up to 29.5 Å apart, so each k-point near a band edge was put on a line of 16 across the zone, at right angles to those planes. As a check, the sums were repeated with lines of half as many, and with a Fourier series that is smoother from one line to the next, each time with other random shifts. That changes the given tables of Seebeck coefficients and conductivities by 5% or less, with a coefficient's size taken as at least 86 μV/K and at most 500. Any that it changes by over 5%, or doesn't give, is null, as is an axis's coefficient wherever its conductivity is. So is any mass or power factor that rests on one, or itself changes by over 10%, or whose best doping isn't settled.", "The remaining notes are on the crystal's structure and ground state.", "The crystal lies 44 meV per atom above another structure of this formula, a measured one (COD 9006768) in space group Fm-3m."]}, "run_times": {"this_property": ["r²SCAN+SOC single point with band energies, 2 runs (24 atoms, 64 k-points): 15 s (bands at 37 k-points) and 16 s (bands at 42 k-points) on 16 vCPUs.", "r²SCAN+SOC single point with band energies (24 atoms, 64 k-points, bands at 190 k-points): 48 s on 16 vCPUs (Intel Xeon).", "BoltzTraP2, band interpolation and Boltzmann transport, 3 runs (24 atoms, 32 bands): from 81 s (135 irreducible k-points) to 3.5 min (243 irreducible k-points) on 4 vCPUs (AMD EPYC), summing to 7.8 min.", "Together these used 52 vCPU-minutes."]}}